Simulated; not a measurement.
{"formula": "Mn6O7F5", "space_group": "Cm", "property": "electronic permittivity and Born charges", "method": {"name": "HSE06 perturbation theory, with the ions held, on the structure from r²SCAN+U (U = 1.7 eV on Mn), in its magnetic order and averaged over that order's domains", "program": "dft", "known_error": "In our tests of HSE06 on 15 magnetic insulators, beside four in which it gave no value or didn't finish, the electronic permittivity was typically 6% from the measured one, and no crystal's mean error was much over 10%, except in two compounds of Eu, whose values were 20 and 51% too high."}, "notes": ["The indices and the reflectance, at normal incidence, hold well below the gap and above the vibrations, and the polarisability is by Clausius and Mossotti's relation. A single permittivity is a mean over directions, and the single index and the reflectance follow from the mean electronic permittivity. The principal indices are listed lowest first, and the birefringence is their spread.", "Tensors have x along a and y in the plane of a and b, and a Born tensor is that of the atom at its site's listed position, with a row for each direction of the field. An element's sites are numbered in the structure's order.", "The structure's stability wasn't tested in HSE06.", "The remaining notes are on the crystal's structure and ground state.", "In our tests on oxides, the gap in r²SCAN with a U missed measured ones by 0.5 eV on average, and was about as often too wide as too narrow.", "r²SCAN+U can choose the wrong magnetic order, or give one to a crystal that really has none."], "values": {"electronic_permittivity": 4.53, "refractive_index": 2.13, "principal_refractive_indices": [1.8, 2.199, 2.35], "birefringence": 0.55, "reflectance_below_the_gap": 0.13, "electronic_polarisability_Å3_per_formula_unit": 25.5, "electronic_permittivity_tensor": [[3.82, 0, 0.77], [0, 5.52, 0], [0.77, 0, 4.26]], "born_charges_e": [{"site": "Mn1", "mean": 3.68, "tensor": [[2.81, 0, 0.42], [0, 5.43, 0], [0.47, 0, 2.81]]}, {"site": "Mn2", "mean": 3.21, "tensor": [[3.31, 0, 0.88], [0, 3.16, 0], [0.82, 0, 3.15]]}, {"site": "Mn3", "mean": 3.64, "tensor": [[3.35, 0, 0.93], [0, 3.33, 0], [1.17, 0, 4.25]]}, {"site": "Mn4", "mean": 3.47, "tensor": [[2.94, 0, 0.51], [0, 4.98, 0], [0.71, 0, 2.49]]}, {"site": "Mn5", "mean": 3.52, "tensor": [[3.49, 0, 1.08], [0, 2.99, 0], [1.17, 0, 4.07]]}, {"site": "Mn6", "mean": 4.08, "tensor": [[3.01, 0, 0.64], [0, 6.12, 0], [0.18, 0, 3.13]]}, {"site": "O1", "mean": -1.44, "tensor": [[-1.72, 0, -0.33], [0, -0.84, 0], [-0.37, 0, -1.76]]}, {"site": "O2", "mean": -2.34, "tensor": [[-1.35, 0.03, -0.68], [0.03, -3.6, -0.02], [-0.76, -0.15, -2.06]]}, {"site": "O3", "mean": -2.33, "tensor": [[-1.31, 0.03, -0.67], [0.07, -4.01, 0.2], [-0.67, 0.38, -1.65]]}, {"site": "O4", "mean": -2.14, "tensor": [[-1.54, 0.36, -0.7], [0.22, -3.34, 0], [-0.64, 0.19, -1.55]]}, {"site": "F1", "mean": -1.36, "tensor": [[-1.88, 0, 0.07], [0, -0.73, 0], [-0.02, 0, -1.47]]}, {"site": "F2", "mean": -1.35, "tensor": [[-1.82, 0, -0.02], [0, -0.68, 0], [0.15, 0, -1.56]]}, {"site": "F3", "mean": -1.18, "tensor": [[-1.91, 0, 0.16], [0, -0.63, 0], [0.36, 0, -1.0]]}, {"site": "F4", "mean": -1.44, "tensor": [[-1.31, 0, -0.11], [0, -0.62, 0], [-0.16, 0, -2.39]]}, {"site": "F5", "mean": -1.23, "tensor": [[-1.87, 0, -0.13], [0, -0.61, 0], [-0.33, 0, -1.2]]}]}, "structure": {"cell": {"a": 9.178, "b": 6.163, "c": 7.886, "beta": 117.65}, "sites": [["Mn", "2a", 0, 0, 0], ["Mn", "2a", 0.0094, 0, 0.4871], ["Mn", "2a", 0.3375, 0, 0.8335], ["Mn", "2a", 0.3496, 0, 0.3227], ["Mn", "2a", 0.666, 0, 0.1793], ["Mn", "2a", 0.6683, 0, 0.6482], ["O", "2a", 0.575, 0, 0.3909], ["O", "4b", 0.0007, 0.3025, 0.0052], ["O", "4b", 0.1734, 0.1976, 0.6608], ["O", "4b", 0.3427, 0.3048, 0.3227], ["F", "2a", 0.127, 0, 0.2973], ["F", "2a", 0.2174, 0, 0.0184], ["F", "2a", 0.4627, 0, 0.6389], ["F", "2a", 0.7684, 0, 0.9317], ["F", "2a", 0.885, 0, 0.6891]], "relaxed_in": "r²SCAN+U (U = 1.7 eV on Mn)", "starting_structure": "a calculated one from the Materials Project"}, "ground_state": {"method": "r²SCAN+U", "program": "dft", "energy_above_hull_meV_per_atom": 27, "magnetic_order": "antiferromagnetic"}, "run_times": {"this_property": ["HSE06 single point (36 atoms, 18 k-points, spin-polarised): 12 min on 16 vCPUs (AMD EPYC).", "HSE06 DFPT permittivity and Born charges with their ground state (36 atoms, 18 k-points, further k-points of its own for the field's response, spin-polarised): 23 min on 32 vCPUs (Intel Xeon).", "Together these used 15 vCPU-hours."]}}